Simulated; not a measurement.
{"formula": "LaGeF7", "space_group": "P2_1/c", "property": "band gap", "method": {"name": "HSE06, without phonons or spin–orbit coupling, but for the values that name the coupling", "program": "dft"}, "values": {"band_gap_eV": 8.88, "gap_type": "direct", "valence_top_at": "Γ", "conduction_bottom_at": "Γ", "least_direct_gap_eV": 8.88, "band_gap_with_spin_orbit_eV": 8.82}, "structure": {"cell": {"a": 9.117, "b": 5.436, "c": 12.211, "beta": 118.99}, "sites": [["La", "4e", 0.1902, 0.2388, 0.2618], ["Ge", "4e", 0.2772, 0.7438, 0.042], ["F", "4e", 0.0409, 0.63, 0.7234], ["F", "4e", 0.0519, 0.736, 0.9538], ["F", "4e", 0.2676, 0.5588, 0.1612], ["F", "4e", 0.2709, 0.0153, 0.1236], ["F", "4e", 0.2862, 0.0318, 0.4632], ["F", "4e", 0.289, 0.5699, 0.4249], ["F", "4e", 0.498, 0.2389, 0.3676]], "relaxed_in": "r²SCAN", "starting_structure": "a guess, made by putting other elements into another crystal's structure, and relaxing or resizing it with learned potentials"}, "ground_state": {"method": "r²SCAN", "program": "dft", "energy_above_hull_meV_per_atom": 0, "band_gap_eV": 7.24, "magnetic_order": "none"}, "notes_on_the_results": {"notes": ["The gap with spin–orbit coupling is HSE06's, less the 0.06 eV that the coupling takes from the gap in r²SCAN on this structure."], "on_the_method": {"known_error": "In our tests on 19 halides to which it gave over 6 eV, HSE06 was 2 eV narrower than the measured gap on average."}}, "run_times": {"this_property": ["HSE06 single point with band energies (36 atoms, 12 k-points, bands at 7 k-points): 44 s on 16 vCPUs (AMD EPYC).", "r²SCAN+SOC single point with band energies (36 atoms, 24 k-points, with a search for the band edges over many further k-points): 43 s on 16 vCPUs (AMD EPYC).", "Together these used 23 vCPU-minutes.", "Of these, the runs added for a study of the band edges with spin–orbit coupling (methods run: r²SCAN+SOC) used 11 vCPU-minutes.", "A calculation may also rest on runs that weren't added for it."]}}